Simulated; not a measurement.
{"title": "A matched pair for the selective deposition of Mo: MoO₂Cl₂, with CF₃C₂H₄SH as the inhibitor, on TiN(100) and on Al₂O₃", "precursor": "MoO₂Cl₂ [dichlorodioxomolybdenum]", "inhibitor": "CF₃C₂H₄SH [3,3,3-trifluoropropanethiol]", "series": ["Selective deposition: MoO₂Cl₂ [dichlorodioxomolybdenum], after each inhibitor, on two surfaces. The first is bare TiN(100), and the second is amorphous Al₂O₃ with 7.2 OH per nm²"], "method": "Plane-wave PAW DFT, on periodic slabs. Learned potentials quenched any glass and proposed the poses and paths, and r²SCAN+rVV10 refined the lowest, so it gives the structures, bond lengths and charges. The other functionals' energies are single points on those structures, with hybrids only where the slab has a gap. A lower pose or path may exist, and only a few sorts of first reaction were searched. On a layer those were up to three sorts at what is left of the surface, and one attack on the inhibitor.", "known_errors": "Such calculations failed our test of whether they predict a measured selectivity. A kinetic rule, which we fixed beforehand, turned their energies into a call of growth on one surface, on the other, or with no selectivity. It was right for 22 of 50 published cases (44%), where always saying “no selectivity” is right for 25. Of the 25 selective cases it got 6 and had 3 backwards, and it called 9 of the other 25 selective. Where all the functionals agreed it was right for 19 of 38. On 24 further cases it got 11, as does that same guess. This tests the slabs, the energies and that rule together, and says nothing of any one energy's accuracy. The simpler comparisons of rates that are given here weren't tested themselves, and neither they nor the methods' agreement should be read as a forecast of whether or where a film grows. Each surface is one small, ideal patch, which is taken to stay as it is. A rate is that of the most reactive site that was found, however scarce, so a face with few such sites can seem as reactive as one with many. Steps, grain boundaries, dirt, later reactions, the precursor's decomposition in the gas and the growth of nuclei are left out, so a ratio of first steps' rates isn't a film's selectivity. This method's transition states missed our check against measurements: r²SCAN+rVV10 put 18 of 19, mostly of small molecules on silicon and metals, lower against the gas than experiments do, and was off by 0.38 eV on average (76% of their mean size, or 3.7 decades in a rate at 250 °C), and rev-vdW-DF2 by 0.30 eV (59%). A second check judged r²SCAN+rVV10's mean errors by pass marks that we fixed beforehand. Its measurements are mostly of small molecules, and its desorptions mostly of weakly bound ones, near 200 K. The 55 free-energy barriers to desorption from metals were 22% off, mostly too high, which passes, but is no better than guessing one value for all (rev-vdW-DF2 was 30% off, mostly too low, and misses). Without Au and Ag r²SCAN+rVV10's error is 32%, which would miss. The 31 on bare oxides and graphite were 18% off, which passes (rev-vdW-DF2 was 29% off, and misses). The 20 prefactors of desorption were 1.5 decades off, mostly too high, which only just passes, but is no better than guessing one value for all. The 16 free-energy barriers to a first reaction on metals were 26% off, mostly too low, which misses (rev-vdW-DF2 was 26% off, mostly too low, and misses). The 14 free-energy barriers to a layer's decomposition on metals were 51% off, mostly too high, which misses, and is no better than guessing one value for all (rev-vdW-DF2 was 50% off, and misses). The worst was four times too high, in a perfect layer that left its fragments no free site, and 3 more layers gave no value. The 10 chances that a precursor reacts at a collision were 4.2 decades off, too high in 8, which misses, and is no better than guessing one value for all (rev-vdW-DF2 was 4.0 decades off, too high in 8, and misses). About half of those references are our estimates from the dose that saturates a face, whereas the calculation is for its best site. The 12 chances that H₂ or CH₄ reacts at a collision with a metal were 1.6 decades off, too high in 12, which passes (rev-vdW-DF2 was 1.0 decades off, too high in 10, and passes). The 43 full layers' densities were 27% off, which misses. On metals the outcome was right for 42 of 43 molecules that react on heating, and 18 of 27 that leave whole, which misses. Another 5 of its slowest cases hadn't ended. No rate was checked for a precursor of Mo, Ru or Hf, on a native oxide, or for any precursor on a layer. The Al₂O₃ slab isn't in its lowest form. The values here count from the slab as it was prepared, unless they say otherwise.", "definitions": "Energies are electronic ones, in eV, with no zero-point term. A binding energy, a top and a reaction energy count from the surface and the molecule apart, and are negative where they lie lower. A reaction's top is its highest saddle, or what stands in for one, and its products may lie higher still. Its barrier is that top above the whole molecule's bound state, as it's given. No barrier was searched between that state and the gas or a path's start, so the desorption barrier is taken as the binding's size. A reaction's values are those of the site where its path was followed, and its product may lie lower at another. A table of the fastest reaction's rates takes each method's own fastest at each temperature. But on a layer each reaction's way in from the gas was followed too, and gives the top where it's the harder step. A layer's loss counts from the intact layer, with any co-reactant apart. It's that of one of the better-held molecules, so a weaker one may go sooner, and the last ones later. A method that has no value for it is given r²SCAN+rVV10's in the fates. Those and the uptakes are a freshly dosed layer's, before any co-reactant. A star marks what is bound to the surface, and ·H a molecule or ligand that has taken up a hydrogen.", "rates": {"about": "Rates are by transition-state theory, from each named method's energies on r²SCAN+rVV10's structures, with a value for each temperature. The spread is the range of the methods' logarithms. rev-vdW-DF2 and optB88-vdW are close kin, so their agreement shows little. Gases are ideal, with their translation, rigid rotation, symmetry number and spin. Calculated vibrations are r²SCAN+rVV10's harmonic ones, of the whole molecule and of the surface's light atoms that it engages. A small imaginary one counts as real, and any under 50 cm⁻¹ is raised to that. Estimated vibrations come from a rule of ours, which turns a gas's rigid motions into soft vibrations and is fitted to calculated ones, so their prefactors are only typical ones. On 919 calculated states, most of them outside that fit, it misses the free energy's thermal part by 12% on average (about 13-fold in a rate at 280 °C), and by far more with bulky ligands, so it's shifted to match a like calculated state where there is one. Every site is taken to cover 0.2 nm², to match the calculated one, to ignore its neighbours and to trap each molecule that strikes it while it's empty. Desorption follows from that by detailed balance. “At once” marks a constant over kT/h, about 10¹³ s⁻¹, where this theory fails and no spread is given. A reaction's rate is how fast an unreacted site is converted for good, if that were its only reaction. A product can fall back until its by-product leaves, or until a further step uses it up, which is assumed to take a second. Only the time that a site spends unreacted is counted, so a rate can exceed that step's. A layer's group that leaves as a molecule counts as lost only once it's in the gas. An H atom that splits off an arriving molecule on a metal is assumed not to return. The rate includes the wait for a molecule, so it can't exceed the collisions, and methods that all reach that limit may still differ on the barrier. Tunnelling, other conformers and a weakly bound molecule's free gliding are left out, so the spread isn't the whole error. These are single steps on an ideal face, and not rates of growth.", "celsius": [250, 400, 550], "pressures_Pa": {"precursor": 10, "inhibitor": 100}}, "surfaces": {"TiN(100)": {"is": "bare TiN(100)", "work_function_eV": {"r²SCAN+rVV10": 2.79}}, "Al₂O₃": {"is": "amorphous Al₂O₃ with 7.2 OH per nm²", "note": "This is one patch of 1.1 nm² of one glass, whose sites differ from each other and from other patches'.", "slab's_band_edges_from_the_vacuum_eV": {"r²SCAN+rVV10": {"highest_filled": -6.72, "lowest_empty": -2.14}, "HSE06-D3(BJ)": {"highest_filled": -7.6, "lowest_empty": -1.92}}}}, "precursor_on_the_clean_surfaces": {"TiN(100)": {"cell": "1.16 nm², 104 atoms before the gas, 3×3 k-points and 540 eV", "whole_molecule": {"held_by": "2 bonds between its O and the face's Ti, 1 bond between its Mo and the face's N and 2 bonds between its Cl and the face's Ti", "shortest_distances_Å": {"its O to the face's Ti": 1.91, "its Mo to the face's N": 2.03, "its Cl to the face's Ti": 2.45}, "its_most_stretched_bond": "Mo–Cl, by 13%", "bader_charge_of_the_bound_molecule_e": -1.6, "binding_energy_eV": {"r²SCAN+rVV10": -4.87, "rev-vdW-DF2": -4.16, "optB88-vdW": -4.36, "spread": "0.71 eV (15%)"}, "vibrations": "calculated", "desorption": {"log10_prefactor_per_second_at_400_C": 18.5, "log10_rate_constant_per_second": {"r²SCAN+rVV10": [-27.1, -16.9, -10.5], "rev-vdW-DF2": [-20.3, -11.6, -6.1], "optB88-vdW": [-22.2, -13.1, -7.4], "spread": [6.8, 4.4]}}}, "fastest_reaction_by_r²SCAN+rVV10_at_400_C": {"equation": "MoO₂Cl₂ → MoO₂Cl* + Cl*", "doubts": ["Some of these results are doubtful; see the notes after them."], "sort": "scission of its Mo–Cl bond", "lengths_at_its_top_Å": {"Mo–Cl, parting": 4.0}, "bader_charge_of_the_gas's_atoms_at_its_end_e": -1.69, "reaction_energy_eV": {"r²SCAN+rVV10": -4.26, "rev-vdW-DF2": -3.53, "optB88-vdW": -3.77, "spread": "0.73 eV (17%)"}, "vibrations": "calculated", "log10_prefactor_per_second_at_400_C": 12.6, "notes_on_the_results": {"doubts": ["By r²SCAN+rVV10 at 400 °C its product mostly falls back, so its rate rests on the assumed further step, and would be higher if that is quicker."]}}}, "Al₂O₃": "It isn't given here."}, "inhibitor_on_the_clean_surfaces": {"TiN(100)": {"cell": "1.16 nm², 104 atoms before the gas, 3×3 k-points and 570 eV", "whole_molecule": {"held_by": "1 bond between its S and the face's Ti", "shortest_distances_Å": {"its S to the face's Ti": 2.68}, "bader_charge_of_the_bound_molecule_e": -0.07, "binding_energy_eV": {"r²SCAN+rVV10": -0.99, "rev-vdW-DF2": -0.82, "optB88-vdW": -0.97, "spread": "0.17 eV (17%)"}, "vibrations": "calculated", "desorption": {"log10_prefactor_per_second_at_400_C": 17.5, "log10_rate_constant_per_second": {"r²SCAN+rVV10": [9.2, 11.0, 12.2], "rev-vdW-DF2": [10.8, 12.3, "at once"], "optB88-vdW": [9.4, 11.2, 12.3], "spread": [1.6, 1.3, null]}}}, "fastest_reaction_by_r²SCAN+rVV10_at_400_C": {"equation": "CF₃C₂H₄SH → C₃H₄F₃S* + H*, by S–H scission, with the H going to the face's N", "doubts": ["Some of these results are doubtful; see the notes after them."], "sort": "scission of its S–H bond at the face's N", "lengths_at_its_top_Å": {"S–H, parting": 1.52, "H–N, forming": 1.51}, "bader_charge_of_the_gas's_atoms_at_its_end_e": -0.31, "reaction_energy_eV": {"r²SCAN+rVV10": -1.22, "rev-vdW-DF2": -0.92, "optB88-vdW": -1.07, "spread": "0.30 eV (25%)"}, "vibrations": "calculated and estimated", "log10_prefactor_per_second_at_400_C": 13.3, "notes_on_the_results": {"doubts": ["By r²SCAN+rVV10 at 400 °C its H could return within a second, so its rate holds only if that H is carried off."]}}, "other_reactions": [{"equation": "CF₃C₂H₄SH → C₃H₄F₃S* + H*, by S–H scission, on the face's metal atoms", "r²SCAN+rVV10": {"reaction_energy_eV": -1.43}}, {"equation": "CF₃C₂H₄SH → C₃H₄F₃S* + H*, by C–H scission, with the H going to the face's N", "doubts": ["Some of these results are doubtful; see the notes after them."], "r²SCAN+rVV10": {"reaction_energy_eV": -0.42}, "notes_on_the_results": {"doubts": ["At 400 °C its product mostly falls back.", "Its reaction energy is that of a lower form of the product, to which no way was calculated."]}}]}, "Al₂O₃": {"cell": "1.11 nm², 111 atoms before the gas, 1×1 k-points and 570 eV", "whole_molecule": {"held_by": "1 bond between its S and the face's Al and 1 hydrogen bond between its F and the face's H", "shortest_distances_Å": {"its S to the face's Al": 2.58, "its F to the face's H": 2.1}, "bader_charge_of_the_bound_molecule_e": 0.01, "binding_energy_eV": {"r²SCAN+rVV10": -0.99, "rev-vdW-DF2": -0.85, "optB88-vdW": -1.06, "HSE06-D3(BJ)": -0.98, "ωB97M-V": -1.02, "spread": "0.21 eV (21%)"}, "vibrations": "calculated", "desorption": {"log10_prefactor_per_second_at_400_C": 17.8, "log10_rate_constant_per_second": {"r²SCAN+rVV10": [9.7, 11.5, 12.6], "rev-vdW-DF2": [11.0, 12.5, "at once"], "optB88-vdW": [9.0, 11.0, 12.2], "HSE06-D3(BJ)": [9.7, 11.5, 12.7], "ωB97M-V": [9.4, 11.3, 12.5], "spread": [2.0, 1.5, null]}}}, "fastest_reaction_by_r²SCAN+rVV10_at_400_C": {"equation": "OH* + CF₃C₂H₄SH → C₃H₄F₃S* + H₂O", "sort": "condensation of its S–H with the face's O–H group", "lengths_at_its_top_Å": {"S–H, parting": 2.0, "H–O, forming": 1.02, "Al–S, forming": 2.79}, "desorption_barrier_of_the_by_product_eV": {"r²SCAN+rVV10": 0.95, "rev-vdW-DF2": 0.83, "optB88-vdW": 0.89, "HSE06-D3(BJ)": 0.85, "ωB97M-V": 0.93, "spread": "0.12 eV (13%)"}, "vibrations": "calculated", "log10_prefactor_per_second_at_400_C": 12.0, "notes_on_the_results": {"doubts": ["A path with a saddle 0.76 eV lower was passed over, for its poorer product or its other stages."]}}, "other_reactions": [{"equation": "CF₃C₂H₄SH → C₃H₄F₃S* + H*, by S–H scission", "r²SCAN+rVV10": {"reaction_energy_eV": -0.61}, "notes_on_the_results": {"doubts": ["At 400 °C its product mostly falls back.", "A path with a saddle 0.14 eV lower was passed over, for its poorer product or its other stages."]}}]}}, "inhibitor_layers": {"TiN(100)": {"form": "a layer of C₃H₄SF₃ from CF₃C₂H₄SH, held by S–Ti bonds (CF₃C₂H₄SH → C₃H₄SF₃* + ½ H₂)", "doubts": ["Some of these results are doubtful; see the notes after them."], "molecules_in_the_cell": 10, "molecules_per_nm2": 5.6, "height_Å": 6.5, "bonds_to_the_face": {"S–Ti": {"for_each_molecule": 2.0, "mean_Å": 2.61}}, "share_of_the_face_hidden_from_above": 1.0, "widest_opening_from_above_Å": 0.0, "widest_opening_with_one_missing_Å": 1.2, "energy_of_adding_the_first_eV": {"r²SCAN+rVV10": -1.69, "rev-vdW-DF2": -1.35, "optB88-vdW": -1.58, "spread": "0.34 eV (20%)"}, "loss_by_heat": {"equation": "C₃H₄F₃S* → C₃H₄F₃* + S*", "doubts": ["Like thiolates on this face pass their alkyl to a neighbour's S, over far lower tops. No such path was calculated here, so the layer may go sooner than this.", "Some of these results are doubtful; see the notes after them."], "reaction_energy_eV": {"r²SCAN+rVV10": 2.29, "rev-vdW-DF2": 2.46, "optB88-vdW": 2.33, "spread": "0.17 eV (7%)"}, "vibrations": "calculated and estimated", "notes_on_the_results": {"doubts": ["By r²SCAN+rVV10 at 400 °C its product mostly falls back, so its rate of crossing is an upper limit on its decomposing by this path.", "Bonds other than its own changed too, and the energies include that.", "In C₃H₄F₃S* → C₃H₄F₃* + S* nothing was followed to the gas. Its products lie where the path ended, which may be far above their lowest places. So the molecule may decompose nearly as fast as it crosses that top.", "The layer is crowded, in that its weakest molecule gains 0.6 eV less than a lone one in r²SCAN+rVV10. Any one molecule's loss can relieve that, so a fast loss may only thin the layer."]}}, "notes_on_the_results": {"doubts": ["The program warned of the cell with 5 molecules (density in vacuum).", "The program warned of the cell with 6 molecules (density in vacuum).", "The program warned of the cell with 7 molecules (density in vacuum).", "The program warned of the cell with 8 molecules (density in vacuum).", "The program warned of the cell with 9 molecules (density in vacuum).", "The program warned of the cell with 10 molecules (density in vacuum).", "The program warned of the cell with 11 molecules (density in vacuum)."]}}, "Al₂O₃": {"form": "a layer of C₃H₄SF₃ from CF₃C₂H₄SH, held by S–Al bonds, in place of some of the face's OH (CF₃C₂H₄SH + OH* → C₃H₄SF₃* + H₂O)", "molecules_in_the_cell": 3, "molecules_per_nm2": 2.7, "height_Å": 3.8, "bonds_to_the_face": {"S–Al": {"for_each_molecule": 1.0, "mean_Å": 2.3}, "F–Al": {"for_each_molecule": 0.3, "mean_Å": 2.31}}, "share_of_the_face_hidden_from_above": 0.76, "widest_opening_from_above_Å": 3.6, "widest_opening_with_one_missing_Å": 4.8, "face's_protons_left_in_the_cell": {"O–H": 5}, "energy_of_adding_the_first_eV": {"r²SCAN+rVV10": -0.09, "rev-vdW-DF2": -0.05, "optB88-vdW": -0.17, "HSE06-D3(BJ)": -0.19, "ωB97M-V": -0.12, "spread": "0.14 eV"}, "loss_by_heat": {"equation": "C₃H₄F₃S* + H* → CF₃C₂H₄SH", "doubts": ["Some of these results are doubtful; see the notes after them."], "reaction_energy_with_the_by_product_in_the_gas_eV": {"r²SCAN+rVV10": 1.15, "rev-vdW-DF2": 1.12, "optB88-vdW": 1.33, "HSE06-D3(BJ)": 1.14, "ωB97M-V": 1.14, "spread": "0.21 eV (18%)"}, "vibrations": "calculated", "notes_on_the_results": {"doubts": ["The layer is crowded, in that its weakest molecule gains 0.3 eV less than a lone one in r²SCAN+rVV10. Any one molecule's loss can relieve that, so a fast loss may only thin the layer."]}}, "notes_on_the_results": {"doubts": ["At 200 °C, with the inhibitor at 100 Pa and what it gives off at 0.1 Pa, this layer's free energy is about 0.2 eV a cell above that of a layer of 2 molecules, by r²SCAN+rVV10 and a lone molecule's thermal terms. So it would fill only with more of the inhibitor, or less of that gas."]}}}, "precursor_on_a_full_layer": {"TiN(100)": {"cell": "1.78 nm², with 270 atoms in the slab and its layer, 2×2 k-points and a cutoff of 570 eV", "whole_molecule": {"held_by": "no bond or hydrogen bond, going by distances", "shortest_distances_Å": {"its Mo to an inhibitor's F": 3.16}, "height_of_its_Mo_above_the_undisturbed_layer's_highest_heavy_atom_Å": 2.8, "bader_charge_of_the_bound_molecule_e": 0.02, "binding_energy_eV": {"r²SCAN+rVV10": -0.31, "rev-vdW-DF2": -0.2, "optB88-vdW": -0.35, "spread": "0.15 eV (48%)"}, "vibrations": "estimated", "desorption": {"log10_rate_constant_per_second": {"r²SCAN+rVV10": ["at once", "at once", "at once"], "rev-vdW-DF2": ["at once", "at once", "at once"], "optB88-vdW": ["at once", "at once", "at once"]}}}}, "Al₂O₃": {"note": "These take the layer as given, though r²SCAN+rVV10 doesn't show it to stay at 250 or 400 or 550 °C.", "cell": "1.11 nm², with 138 atoms in the slab and its layer, 1×1 k-points and a cutoff of 570 eV", "doubts": ["Some of these results are doubtful; see the notes after them."], "whole_molecule": {"held_by": "bonding of its Mo to an inhibitor's S, hydrogen bonding of its Cl to the face's H and hydrogen bonding of its O to the face's H", "shortest_distances_Å": {"its O to the face's H": 1.91, "its Cl to the face's H": 2.18, "its Mo to an inhibitor's S": 2.46}, "height_of_its_Mo_above_the_undisturbed_layer's_highest_heavy_atom_Å": -2.9, "bader_charge_of_the_bound_molecule_e": -0.36, "binding_energy_eV": {"r²SCAN+rVV10": -1.33, "rev-vdW-DF2": -1.19, "optB88-vdW": -1.43, "HSE06-D3(BJ)": -1.49, "ωB97M-V": -1.35, "spread": "0.30 eV (23%)"}, "vibrations": "estimated", "desorption": {"log10_prefactor_per_second_at_400_C": 17.3, "log10_rate_constant_per_second": {"r²SCAN+rVV10": [5.9, 8.4, 10.0], "rev-vdW-DF2": [7.2, 9.5, 10.9], "optB88-vdW": [4.9, 7.7, 9.4], "HSE06-D3(BJ)": [4.3, 7.2, 9.0], "ωB97M-V": [5.7, 8.3, 9.9], "spread": [2.9, 2.3, 1.9]}}}, "fastest_reaction_by_r²SCAN+rVV10_at_400_C": {"equation": "[C₃H₄F₃S]* + MoO₂Cl₂ → Cl* + [C₃H₄F₃S]MoO₂Cl, where the inhibitor's group is in square brackets", "sort": "an attack at the S that anchors the inhibitor, with a ligand going to the face's Al", "reaction_energy_with_the_by_product_in_the_gas_eV": {"r²SCAN+rVV10": 0.0, "rev-vdW-DF2": -0.06, "optB88-vdW": 0.12, "HSE06-D3(BJ)": -0.08, "ωB97M-V": 0.08, "spread": "0.20 eV"}, "vibrations": "estimated", "notes_on_the_results": {"doubts": ["Its energy rises all the way to its products, with no transition state.", "In the learned potential its products didn't keep the equation's bonds while they lay together on the surface, so only their energy apart is given."]}}, "other_reactions": [{"equation": "O–H* + MoO₂Cl₂ → O–MoO₂Cl* + HCl", "doubts": ["Some of these results are doubtful; see the notes after them."], "r²SCAN+rVV10": {"reaction_energy_with_the_by_product_in_the_gas_eV": -0.41}, "notes_on_the_results": {"doubts": ["Its saddle wasn't followed down to the reactants and the products.", "Other bonds changed too, or an inhibitor was pushed up, and the energies include that."]}}], "notes_on_the_results": {"doubts": ["D3's coefficients for Mo switch near these structures, by a step of about 0.14 eV for each such atom, so HSE06-D3(BJ)'s values are less sure."]}}}, "precursor_on_a_layer_with_one_molecule_missing": {"Al₂O₃": {"note": "These take the layer as given, though r²SCAN+rVV10 doesn't show it to stay at 250 or 400 or 550 °C.", "cell": "1.11 nm², with 129 atoms in the slab and its layer, 1×1 k-points and a cutoff of 570 eV", "doubts": ["Some of these results are doubtful; see the notes after them."], "whole_molecule": {"held_by": "bonding of its Mo to an inhibitor's S", "shortest_distances_Å": {"its Mo to an inhibitor's S": 2.68}, "height_of_its_Mo_above_the_undisturbed_layer's_highest_heavy_atom_Å": -3.0, "bader_charge_of_the_bound_molecule_e": -0.28, "binding_energy_eV": {"r²SCAN+rVV10": -1.38, "rev-vdW-DF2": -1.16, "optB88-vdW": -1.4, "HSE06-D3(BJ)": -1.56, "spread": "0.40 eV (29%)"}, "vibrations": "estimated", "desorption": {"log10_prefactor_per_second_at_400_C": 17.3, "log10_rate_constant_per_second": {"r²SCAN+rVV10": [5.4, 8.0, 9.7], "rev-vdW-DF2": [7.5, 9.7, 11.1], "optB88-vdW": [7.9, 9.6], "HSE06-D3(BJ)": [3.7, 6.7, 8.6]}}}, "fastest_reaction_by_r²SCAN+rVV10_at_400_C": {"equation": "[C₃H₄F₃S]* + MoO₂Cl₂ → Cl* + [C₃H₄F₃S]MoO₂Cl, where the inhibitor's group is in square brackets", "doubts": ["Some of these results are doubtful; see the notes after them."], "sort": "an attack at the S that anchors the inhibitor, with a ligand going to the face's Al", "lengths_at_its_top_Å": {"Mo–Cl, parting": 2.71, "Mo–S, forming": 2.35, "Cl–Al, forming": 2.97}, "reaction_energy_with_the_by_product_in_the_gas_eV": {"r²SCAN+rVV10": -0.09, "rev-vdW-DF2": -0.11, "optB88-vdW": 0.04, "HSE06-D3(BJ)": -0.13, "spread": "0.17 eV"}, "vibrations": "estimated", "log10_prefactor_per_second_at_400_C": 13.2, "notes_on_the_results": {"doubts": ["Its saddle wasn't followed down to the reactants and the products.", "Its saddle is so flat that the precursor's and the reacting atoms' vibrations show no unstable mode, so it may be only a shoulder.", "In the learned potential its products didn't keep the equation's bonds while they lay together on the surface, so only their energy apart is given.", "Other bonds changed too, or an inhibitor was pushed up, and the energies include that."]}}, "notes_on_the_results": {"doubts": ["D3's coefficients for Mo switch near these structures, by a step of about 0.13 eV for each such atom, so HSE06-D3(BJ)'s values are less sure."]}}}, "run_times": {"about": "Measured hours of all the calculations that this pair draws on, most of which other records share. A card is a GPU.", "programs": ["dft", "dft", "PET-MAD-S 1.6.0", "dft-python", "simple-dftd3 1.7"], "r²SCAN+rVV10": {"core_hours": 2650.07}, "rev-vdW-DF2": {"core_hours": 181.95}, "optB88-vdW": {"core_hours": 231.24}, "HSE06-D3(BJ)": {"core_hours": 43.82}, "ωB97M-V": {"core_hours": 137.66, "card_hours": 0.01}, "searches, and other runs": {"core_hours": 907.38, "card_hours": 0.24}}}